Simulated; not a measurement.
{"material": "amorphous LaPO₄ on GaN", "family": "amorphous insulators on GaN and silicon carbide", "design": {"channel": "GaN", "host": "P", "guest": "La", "share": 0.5, "nitrogen": 0}, "what": "one periodic stack of amorphous LaPO₄ and GaN(0001), with two interfaces", "formula": "Ga120La18H18N120O81P18", "method": "Quenched from the melt with the learned potential PET-MAD, and partly relaxed in r²SCAN with the channel's inner planes held. The barriers use this stack's line-up, HSE06 edges for the channel, and dielectric-dependent PBE0 edges for the vibrating glass. The channel is two mirrored halves, whose backs are capped with hydrogen and face each other across a gap.", "check_against_measurements": {"summary": "Barriers for holes were compared with 18 photoemission values from three groups, mostly of simple oxides on GaN. A change of insulator within one group's values was 0.63 eV off, against 1.03 eV for predicting no change, but among the metal oxides alone it was hardly better than predicting no change. Barriers for electrons failed the same check (1.6 eV off, no better than no change), and oxynitrides, the interface's own dipole and the other properties are unchecked.", "properties": {"barrier for holes": {"bar": "missed, with an error in a change of 0.63 eV, where 0.5 was allowed and predicting no change gives 1.03", "least_change_taken_as_resolved": "0.65 eV"}}, "failed": {"barrier for electrons": "an error in a change of 1.63 eV, against a bar of 0.50 and 1.60 for predicting no change"}}, "known_limit": "Against 12 measured cases on GaN and SiC, ten of this method's conduction edges were within about 0.8 eV, as often high as low. MgO's was about 3 eV too low, and that of an oxide of Al and Ti 1.5 eV too high. So a change in the barrier for electrons between insulators was no better than predicting none.", "caveats": ["By our own rule, a cell is partly crystallised if its cations' strongest Bragg peak is over half a perfect crystal's. Glassy ones have 0.15 to 0.4 of it, and some lie between.", "The hybrid's gaps of these glasses can miss those of real films by about 2 eV either way. Silica's is 9.9 eV against a measured 8.9 (Afanas'ev and Stesmans, 2000), and MgO's barriers on GaN are 2.3 eV for holes and 0.1 for electrons, against a measured 1.2 and 2.8 (Supardan and colleagues, 2019)."], "against_photoemission": "This very pair wasn't compared. In the check's La₂O₃ on GaN, the barrier for holes is 0.97 eV below one group's measured value. This design may miss by another amount.", "quench_ps": 13.8, "partly_crystallised": false, "strongest_bragg_peak_of_the_cations": 0.233, "barriers_ev": {"electrons": 3.009, "holes": 1.331}, "r2scan_gap_at_one_k_point_ev": 2.375, "largest_force_left_ev_angstrom": 0.064, "structure_from_learned_potential": {"lattice_angstrom": [[9.567, 5.524, 0.0], [-9.567, 5.524, 0.0], [0.0, 0.0, 47.309]], "sites_fractional": [["Ga", 0.989, 0.497, 0.5931], ["Ga", 0.1673, 0.8355, 0.5908], ["Ga", 0.0027, 0.0029, 0.5934], ["Ga", 0.166, 0.3516, 0.595], ["Ga", 0.3327, 0.6698, 0.5934], ["Ga", 0.3366, 0.1719, 0.5939], ["Ga", 0.4985, 0.5017, 0.5948], ["Ga", 0.6694, 0.8341, 0.5948], ["Ga", 0.5016, 0.0013, 0.5914], ["Ga", 0.6682, 0.3316, 0.5905], ["Ga", 0.8383, 0.6729, 0.5906], ["Ga", 0.8321, 0.1682, 0.5909], ["N", 0.1622, 0.6647, 0.5801], ["N", 0.3352, 0.0042, 0.5797], ["N", 0.1682, 0.1778, 0.5829], ["N", 0.334, 0.5049, 0.5797], ["N", 0.5021, 0.8333, 0.5804], ["N", 0.5008, 0.3363, 0.58], ["N", 0.6668, 0.6679, 0.5805], ["N", 0.835, 0.0003, 0.5804], ["N", 0.6662, 0.1659, 0.577], ["N", 0.8273, 0.5033, 0.5775], ["N", 0.003, 0.84, 0.5777], ["N", 0.9979, 0.3345, 0.5791], ["Ga", 0.1658, 0.6656, 0.5384], ["Ga", 0.3339, 0.0011, 0.538], ["Ga", 0.1669, 0.1688, 0.5393], ["Ga", 0.3333, 0.5003, 0.5385], ["Ga", 0.5006, 0.8328, 0.5385], ["Ga", 0.5002, 0.3342, 0.5385], ["Ga", 0.6661, 0.6664, 0.5387], ["Ga", 0.8333, 0.9993, 0.5385], ["Ga", 0.6667, 0.1667, 0.5368], ["Ga", 0.8328, 0.5004, 0.5371], ["Ga", 0.0002, 0.8342, 0.5372], ["Ga", 0.0002, 0.3337, 0.538], ["N", 0.0, 0.5, 0.5246], ["N", 0.1667, 0.8333, 0.5246], ["N", 0.0, 0.0, 0.5246], ["N", 0.1667, 0.3333, 0.5246], ["N", 0.3333, 0.6667, 0.5246], ["N", 0.3333, 0.1667, 0.5246], ["N", 0.5, 0.5, 0.5246], ["N", 0.6667, 0.8333, 0.5246], ["N", 0.5, 0.0, 0.5246], ["N", 0.6667, 0.3333, 0.5246], ["N", 0.8333, 0.6667, 0.5246], ["N", 0.8333, 0.1667, 0.5246], ["Ga", 0.0, 0.5, 0.4833], ["Ga", 0.1667, 0.8333, 0.4833], ["Ga", 0.0, 0.0, 0.4833], ["Ga", 0.1667, 0.3333, 0.4833], ["Ga", 0.3333, 0.6667, 0.4833], ["Ga", 0.3333, 0.1667, 0.4833], ["Ga", 0.5, 0.5, 0.4833], ["Ga", 0.6667, 0.8333, 0.4833], ["Ga", 0.5, 0.0, 0.4833], ["Ga", 0.6667, 0.3333, 0.4833], ["Ga", 0.8333, 0.6667, 0.4833], ["Ga", 0.8333, 0.1667, 0.4833], ["N", 0.1667, 0.6667, 0.4697], ["N", 0.3333, 1.0, 0.4697], ["N", 0.1667, 0.1667, 0.4697], ["N", 0.3333, 0.5, 0.4697], ["N", 0.5, 0.8333, 0.4697], ["N", 0.5, 0.3333, 0.4697], ["N", 0.6667, 0.6667, 0.4697], ["N", 0.8333, 1.0, 0.4697], ["N", 0.6667, 0.1667, 0.4697], ["N", 0.8333, 0.5, 0.4697], ["N", 0.0, 0.8333, 0.4697], ["N", 1.0, 0.3333, 0.4697], ["Ga", 0.1667, 0.6667, 0.4284], ["Ga", 0.3333, 1.0, 0.4284], ["Ga", 0.1667, 0.1667, 0.4284], ["Ga", 0.3333, 0.5, 0.4284], ["Ga", 0.5, 0.8333, 0.4284], ["Ga", 0.5, 0.3333, 0.4284], ["Ga", 0.6667, 0.6667, 0.4284], ["Ga", 0.8333, 1.0, 0.4284], ["Ga", 0.6667, 0.1667, 0.4284], ["Ga", 0.8333, 0.5, 0.4284], ["Ga", 0.0, 0.8333, 0.4284], ["Ga", 1.0, 0.3333, 0.4284], ["N", 0.0, 0.5, 0.4148], ["N", 0.1667, 0.8333, 0.4148], ["N", 0.0, 0.0, 0.4148], ["N", 0.1667, 0.3333, 0.4148], ["N", 0.3333, 0.6667, 0.4148], ["N", 0.3333, 0.1667, 0.4148], ["N", 0.5, 0.5, 0.4148], ["N", 0.6667, 0.8333, 0.4148], ["N", 0.5, 0.0, 0.4148], ["N", 0.6667, 0.3333, 0.4148], ["N", 0.8333, 0.6667, 0.4148], ["N", 0.8333, 0.1667, 0.4148], ["Ga", 0.0, 0.5, 0.3735], ["Ga", 0.1667, 0.8333, 0.3735], ["Ga", 0.0, 0.0, 0.3735], ["Ga", 0.1667, 0.3333, 0.3735], ["Ga", 0.3333, 0.6667, 0.3735], ["Ga", 0.3333, 0.1667, 0.3735], ["Ga", 0.5, 0.5, 0.3735], ["Ga", 0.6667, 0.8333, 0.3735], ["Ga", 0.5, 0.0, 0.3735], ["Ga", 0.6667, 0.3333, 0.3735], ["Ga", 0.8333, 0.6667, 0.3735], ["Ga", 0.8333, 0.1667, 0.3735], ["N", 0.1667, 0.6667, 0.3599], ["N", 0.3333, 1.0, 0.3599], ["N", 0.1667, 0.1667, 0.3599], ["N", 0.3333, 0.5, 0.3599], ["N", 0.5, 0.8333, 0.3599], ["N", 0.5, 0.3333, 0.3599], ["N", 0.6667, 0.6667, 0.3599], ["N", 0.8333, 1.0, 0.3599], ["N", 0.6667, 0.1667, 0.3599], ["N", 0.8333, 0.5, 0.3599], ["N", 0.0, 0.8333, 0.3599], ["N", 1.0, 0.3333, 0.3599], ["H", 0.3333, 1.0, 0.3384], ["H", 0.1667, 0.1667, 0.3384], ["H", 0.3333, 0.5, 0.3384], ["H", 0.5, 0.8333, 0.3384], ["H", 0.6667, 0.6667, 0.3384], ["H", 0.6667, 0.1667, 0.3384], ["H", 0.8333, 0.5, 0.3384], ["H", 0.0, 0.8333, 0.3384], ["H", 1.0, 0.3333, 0.3384], ["Ga", 0.9989, 0.4985, 0.9986], ["Ga", 0.1687, 0.8353, 0.9969], ["Ga", 0.9999, 0.9952, 0.0041], ["Ga", 0.1659, 0.3277, 0.9998], ["Ga", 0.3304, 0.6598, 0.998], ["Ga", 0.3331, 0.1625, 0.0025], ["Ga", 0.4968, 0.4941, 0.0013], ["Ga", 0.6652, 0.8283, 0.0054], ["Ga", 0.499, 0.9911, 0.9982], ["Ga", 0.6645, 0.3297, 0.0034], ["Ga", 0.8352, 0.6628, 0.9974], ["Ga", 0.8348, 0.1627, 0.0016], ["N", 0.1667, 0.6671, 0.0117], ["N", 0.336, 0.9969, 0.0132], ["N", 0.167, 0.1618, 0.0144], ["N", 0.3324, 0.4959, 0.0136], ["N", 0.4959, 0.8262, 0.0139], ["N", 0.4979, 0.3299, 0.0153], ["N", 0.6668, 0.6594, 0.0131], ["N", 0.8333, 0.9974, 0.0161], ["N", 0.6654, 0.1607, 0.0126], ["N", 0.8322, 0.4971, 0.0134], ["N", 1.0, 0.8274, 0.0134], ["N", 0.9988, 0.3312, 0.0134], ["Ga", 0.167, 0.6672, 0.0536], ["Ga", 0.3333, 0.9986, 0.0545], ["Ga", 0.1672, 0.167, 0.0556], ["Ga", 0.3332, 0.5002, 0.0547], ["Ga", 0.4979, 0.8322, 0.0551], ["Ga", 0.4995, 0.3331, 0.056], ["Ga", 0.6674, 0.6645, 0.055], ["Ga", 0.8338, 0.0005, 0.0566], ["Ga", 0.666, 0.1649, 0.0548], ["Ga", 0.8344, 0.5007, 0.0547], ["Ga", 0.0004, 0.8312, 0.0547], ["Ga", 0.0002, 0.3339, 0.0547], ["N", 0.0, 0.5, 0.0684], ["N", 0.1667, 0.8333, 0.0684], ["N", 0.0, 0.0, 0.0684], ["N", 0.1667, 0.3333, 0.0684], ["N", 0.3333, 0.6667, 0.0684], ["N", 0.3333, 0.1667, 0.0684], ["N", 0.5, 0.5, 0.0684], ["N", 0.6667, 0.8333, 0.0684], ["N", 0.5, 0.0, 0.0684], ["N", 0.6667, 0.3333, 0.0684], ["N", 0.8333, 0.6667, 0.0684], ["N", 0.8333, 0.1667, 0.0684], ["Ga", 0.0, 0.5, 0.1098], ["Ga", 0.1667, 0.8333, 0.1098], ["Ga", 0.0, 0.0, 0.1098], ["Ga", 0.1667, 0.3333, 0.1098], ["Ga", 0.3333, 0.6667, 0.1098], ["Ga", 0.3333, 0.1667, 0.1098], ["Ga", 0.5, 0.5, 0.1098], ["Ga", 0.6667, 0.8333, 0.1098], ["Ga", 0.5, 0.0, 0.1098], ["Ga", 0.6667, 0.3333, 0.1098], ["Ga", 0.8333, 0.6667, 0.1098], ["Ga", 0.8333, 0.1667, 0.1098], ["N", 0.1667, 0.6667, 0.1233], ["N", 0.3333, 1.0, 0.1233], ["N", 0.1667, 0.1667, 0.1233], ["N", 0.3333, 0.5, 0.1233], ["N", 0.5, 0.8333, 0.1233], ["N", 0.5, 0.3333, 0.1233], ["N", 0.6667, 0.6667, 0.1233], ["N", 0.8333, 1.0, 0.1233], ["N", 0.6667, 0.1667, 0.1233], ["N", 0.8333, 0.5, 0.1233], ["N", 0.0, 0.8333, 0.1233], ["N", 1.0, 0.3333, 0.1233], ["Ga", 0.1667, 0.6667, 0.1647], ["Ga", 0.3333, 1.0, 0.1647], ["Ga", 0.1667, 0.1667, 0.1647], ["Ga", 0.3333, 0.5, 0.1647], ["Ga", 0.5, 0.8333, 0.1647], ["Ga", 0.5, 0.3333, 0.1647], ["Ga", 0.6667, 0.6667, 0.1647], ["Ga", 0.8333, 1.0, 0.1647], ["Ga", 0.6667, 0.1667, 0.1647], ["Ga", 0.8333, 0.5, 0.1647], ["Ga", 0.0, 0.8333, 0.1647], ["Ga", 1.0, 0.3333, 0.1647], ["N", 0.0, 0.5, 0.1782], ["N", 0.1667, 0.8333, 0.1782], ["N", 0.0, 0.0, 0.1782], ["N", 0.1667, 0.3333, 0.1782], ["N", 0.3333, 0.6667, 0.1782], ["N", 0.3333, 0.1667, 0.1782], ["N", 0.5, 0.5, 0.1782], ["N", 0.6667, 0.8333, 0.1782], ["N", 0.5, 0.0, 0.1782], ["N", 0.6667, 0.3333, 0.1782], ["N", 0.8333, 0.6667, 0.1782], ["N", 0.8333, 0.1667, 0.1782], ["Ga", 0.0, 0.5, 0.2196], ["Ga", 0.1667, 0.8333, 0.2196], ["Ga", 0.0, 0.0, 0.2196], ["Ga", 0.1667, 0.3333, 0.2196], ["Ga", 0.3333, 0.6667, 0.2196], ["Ga", 0.3333, 0.1667, 0.2196], ["Ga", 0.5, 0.5, 0.2196], ["Ga", 0.6667, 0.8333, 0.2196], ["Ga", 0.5, 0.0, 0.2196], ["Ga", 0.6667, 0.3333, 0.2196], ["Ga", 0.8333, 0.6667, 0.2196], ["Ga", 0.8333, 0.1667, 0.2196], ["N", 0.1667, 0.6667, 0.2331], ["N", 0.3333, 1.0, 0.2331], ["N", 0.1667, 0.1667, 0.2331], ["N", 0.3333, 0.5, 0.2331], ["N", 0.5, 0.8333, 0.2331], ["N", 0.5, 0.3333, 0.2331], ["N", 0.6667, 0.6667, 0.2331], ["N", 0.8333, 1.0, 0.2331], ["N", 0.6667, 0.1667, 0.2331], ["N", 0.8333, 0.5, 0.2331], ["N", 0.0, 0.8333, 0.2331], ["N", 1.0, 0.3333, 0.2331], ["H", 0.3333, 1.0, 0.2547], ["H", 0.1667, 0.1667, 0.2547], ["H", 0.3333, 0.5, 0.2547], ["H", 0.5, 0.8333, 0.2547], ["H", 0.6667, 0.6667, 0.2547], ["H", 0.6667, 0.1667, 0.2547], ["H", 0.8333, 0.5, 0.2547], ["H", 0.0, 0.8333, 0.2547], ["H", 1.0, 0.3333, 0.2547], ["O", 0.4091, 0.3365, 0.8137], ["P", 0.0217, 0.8399, 0.6421], ["P", 0.1794, 0.698, 0.8867], ["O", 0.5444, 0.9509, 0.8992], ["P", 0.3803, 0.6985, 0.7976], ["O", 0.7054, 0.667, 0.6717], ["O", 0.1029, 0.6144, 0.6598], ["O", 0.7235, 0.0957, 0.8439], ["O", 0.8433, 0.6886, 0.7897], ["O", 0.636, 0.2319, 0.8156], ["O", 0.7962, 0.1549, 0.6294], ["La", 0.6455, 0.9948, 0.7068], ["O", 0.2511, 0.5669, 0.7879], ["O", 0.0748, 0.0096, 0.7961], ["P", 0.9327, 0.3213, 0.7167], ["La", 0.5043, 0.759, 0.9288], ["La", 0.8993, 0.583, 0.8475], ["O", 0.1559, 0.8534, 0.6295], ["O", 0.6721, 0.1638, 0.6723], ["P", 0.7395, 0.2408, 0.838], ["O", 0.6299, 0.3272, 0.9636], ["O", 0.3681, 0.1913, 0.9623], ["O", 0.3633, 0.1218, 0.7867], ["O", 0.9853, 0.4911, 0.9602], ["O", 0.912, 0.4274, 0.6988], ["La", 0.7992, 0.4804, 0.6603], ["O", 0.0637, 0.4215, 0.7348], ["O", 0.3335, 0.64, 0.9596], ["O", 0.0302, 0.071, 0.7468], ["O", 0.2659, 0.2247, 0.6785], ["O", 0.6936, 0.8467, 0.9659], ["P", 0.3538, 0.0063, 0.7077], ["O", 0.6985, 0.8274, 0.6334], ["La", 0.4672, 0.2717, 0.8559], ["O", 0.8911, 0.3484, 0.8297], ["O", 0.5199, 0.325, 0.6728], ["O", 0.4483, 0.6841, 0.824], ["O", 0.9952, 0.8082, 0.8423], ["O", 0.8119, 0.9315, 0.6804], ["O", 0.2399, 0.2173, 0.864], ["La", 0.1275, 0.4324, 0.9319], ["O", 0.8767, 0.3116, 0.9159], ["P", 0.6973, 0.7997, 0.6653], ["La", 0.4817, 0.8832, 0.8522], ["La", 0.1345, 0.6544, 0.7094], ["O", 0.4848, 0.3515, 0.7625], ["O", 0.3241, 0.678, 0.6326], ["O", 0.8181, 0.9471, 0.9226], ["P", 0.1132, 0.1426, 0.8833], ["O", 0.5569, 0.6048, 0.9013], ["O", 0.4966, 0.4585, 0.9607], ["O", 0.2, 0.7217, 0.8547], ["P", 0.8267, 0.9774, 0.9542], ["O", 0.6465, 0.5319, 0.8576], ["O", 0.3887, 0.0307, 0.8496], ["La", 0.0, 0.8381, 0.9273], ["O", 0.0216, 0.831, 0.6741], ["O", 0.0791, 0.2454, 0.8985], ["O", 0.5328, 0.012, 0.6305], ["O", 0.559, 0.7755, 0.6787], ["La", 0.0216, 0.4055, 0.7852], ["O", 0.2028, 0.8311, 0.9018], ["La", 0.4517, 0.5085, 0.6765], ["P", 0.3774, 0.2676, 0.785], ["O", 0.4724, 0.4952, 0.6324], ["O", 0.7027, 0.7832, 0.8651], ["O", 0.3498, 0.1753, 0.633], ["O", 0.2541, 0.5409, 0.6792], ["O", 0.0106, 0.9699, 0.6329], ["O", 0.1797, 0.8828, 0.9592], ["O", 0.2155, 0.9787, 0.7192], ["P", 0.3789, 0.2024, 0.6642], ["O", 0.3627, 0.8719, 0.7049], ["O", 0.96, 0.9792, 0.9646], ["O", 0.977, 0.0518, 0.8659], ["O", 0.9893, 0.1765, 0.7906], ["O", 0.8294, 0.4592, 0.7737], ["O", 0.4816, 0.7373, 0.7706], ["P", 0.0748, 0.1198, 0.7766], ["O", 0.8494, 0.6611, 0.9588], ["O", 0.1438, 0.4267, 0.6318], ["O", 0.0247, 0.5857, 0.8923], ["O", 0.6429, 0.2712, 0.629], ["La", 0.8622, 0.8984, 0.826], ["O", 0.7093, 0.2961, 0.8657], ["P", 0.6269, 0.8831, 0.7671], ["O", 0.2817, 0.6539, 0.8982], ["La", 0.3823, 0.0161, 0.9281], ["O", 0.1413, 0.0551, 0.9049], ["O", 0.8055, 0.2386, 0.7365], ["O", 0.4872, 0.116, 0.7219], ["La", 0.6134, 0.2297, 0.7641], ["O", 0.1582, 0.3102, 0.9625], ["La", 0.2078, 0.9074, 0.8174], ["P", 0.4965, 0.3266, 0.9509], ["O", 0.4926, 0.9648, 0.9598], ["O", 0.6953, 0.8643, 0.7411], ["O", 0.0067, 0.6806, 0.7501], ["La", 0.8153, 0.4658, 0.9285], ["O", 0.9508, 0.2135, 0.7001], ["O", 0.5088, 0.3062, 0.9193], ["O", 0.231, 0.2503, 0.7746], ["O", 0.359, 0.825, 0.8021], ["La", 0.8143, 0.1235, 0.8931], ["P", 0.9221, 0.6218, 0.7775], ["P", 0.2019, 0.5622, 0.6501], ["O", 0.7018, 0.9101, 0.795], ["La", 0.0446, 0.0467, 0.6984], ["O", 0.5869, 0.9943, 0.7598], ["P", 0.6742, 0.6466, 0.88], ["P", 0.6618, 0.148, 0.6405], ["O", 0.8922, 0.7049, 0.6298], ["O", 0.0294, 0.6322, 0.8012], ["O", 0.3627, 0.0595, 0.6755], ["O", 0.8103, 0.6639, 0.8947], ["O", 0.8269, 0.1116, 0.962], ["O", 0.9039, 0.4548, 0.6268]]}, "structure_after_r2scan": {"lattice_angstrom": [[9.567, 5.524, 0.0], [-9.567, 5.524, 0.0], [0.0, 0.0, 47.309]], "sites_fractional": [["Ga", 0.9881, 0.495, 0.5932], ["Ga", 0.1678, 0.8343, 0.591], ["Ga", 0.0027, 0.0008, 0.5941], ["Ga", 0.1659, 0.3497, 0.5953], ["Ga", 0.3317, 0.6675, 0.5935], ["Ga", 0.3372, 0.1717, 0.5934], ["Ga", 0.4982, 0.5007, 0.5948], ["Ga", 0.6687, 0.8326, 0.5946], ["Ga", 0.5012, 0.9995, 0.5916], ["Ga", 0.6702, 0.331, 0.5908], ["Ga", 0.8383, 0.6717, 0.5907], ["Ga", 0.8325, 0.1672, 0.5911], ["N", 0.1616, 0.6633, 0.58], ["N", 0.3353, 0.003, 0.5796], ["N", 0.1675, 0.1755, 0.5828], ["N", 0.3334, 0.5034, 0.5796], ["N", 0.5012, 0.8316, 0.5804], ["N", 0.5021, 0.3357, 0.5798], ["N", 0.6672, 0.6672, 0.5803], ["N", 0.8356, 0.9991, 0.5805], ["N", 0.6662, 0.1643, 0.577], ["N", 0.8276, 0.5032, 0.5771], ["N", 0.0034, 0.8392, 0.5779], ["N", 0.9981, 0.3332, 0.5789], ["Ga", 0.1656, 0.6654, 0.5385], ["Ga", 0.334, 0.001, 0.5381], ["Ga", 0.1665, 0.1685, 0.5395], ["Ga", 0.3332, 0.5, 0.5386], ["Ga", 0.5004, 0.8326, 0.5386], ["Ga", 0.5006, 0.3344, 0.5386], ["Ga", 0.6662, 0.6662, 0.5388], ["Ga", 0.8336, 0.9993, 0.5387], ["Ga", 0.6667, 0.1665, 0.5369], ["Ga", 0.8326, 0.5004, 0.5371], ["Ga", 0.0002, 0.8342, 0.5374], ["Ga", 0.0003, 0.3335, 0.5381], ["N", 0.0, 0.5, 0.5246], ["N", 0.1667, 0.8333, 0.5246], ["N", 0.0, 0.0, 0.5246], ["N", 0.1667, 0.3333, 0.5246], ["N", 0.3333, 0.6667, 0.5246], ["N", 0.3333, 0.1667, 0.5246], ["N", 0.5, 0.5, 0.5246], ["N", 0.6667, 0.8333, 0.5246], ["N", 0.5, 0.0, 0.5246], ["N", 0.6667, 0.3333, 0.5246], ["N", 0.8333, 0.6667, 0.5246], ["N", 0.8333, 0.1667, 0.5246], ["Ga", 0.0, 0.5, 0.4833], ["Ga", 0.1667, 0.8333, 0.4833], ["Ga", 0.0, 0.0, 0.4833], ["Ga", 0.1667, 0.3333, 0.4833], ["Ga", 0.3333, 0.6667, 0.4833], ["Ga", 0.3333, 0.1667, 0.4833], ["Ga", 0.5, 0.5, 0.4833], ["Ga", 0.6667, 0.8333, 0.4833], ["Ga", 0.5, 0.0, 0.4833], ["Ga", 0.6667, 0.3333, 0.4833], ["Ga", 0.8333, 0.6667, 0.4833], ["Ga", 0.8333, 0.1667, 0.4833], ["N", 0.1667, 0.6667, 0.4697], ["N", 0.3333, 1.0, 0.4697], ["N", 0.1667, 0.1667, 0.4697], ["N", 0.3333, 0.5, 0.4697], ["N", 0.5, 0.8333, 0.4697], ["N", 0.5, 0.3333, 0.4697], ["N", 0.6667, 0.6667, 0.4697], ["N", 0.8333, 1.0, 0.4697], ["N", 0.6667, 0.1667, 0.4697], ["N", 0.8333, 0.5, 0.4697], ["N", 0.0, 0.8333, 0.4697], ["N", 1.0, 0.3333, 0.4697], ["Ga", 0.1667, 0.6667, 0.4284], ["Ga", 0.3333, 1.0, 0.4284], ["Ga", 0.1667, 0.1667, 0.4284], ["Ga", 0.3333, 0.5, 0.4284], ["Ga", 0.5, 0.8333, 0.4284], ["Ga", 0.5, 0.3333, 0.4284], ["Ga", 0.6667, 0.6667, 0.4284], ["Ga", 0.8333, 1.0, 0.4284], ["Ga", 0.6667, 0.1667, 0.4284], ["Ga", 0.8333, 0.5, 0.4284], ["Ga", 0.0, 0.8333, 0.4284], ["Ga", 1.0, 0.3333, 0.4284], ["N", 0.0, 0.5, 0.4148], ["N", 0.1667, 0.8333, 0.4148], ["N", 0.0, 0.0, 0.4148], ["N", 0.1667, 0.3333, 0.4148], ["N", 0.3333, 0.6667, 0.4148], ["N", 0.3333, 0.1667, 0.4148], ["N", 0.5, 0.5, 0.4148], ["N", 0.6667, 0.8333, 0.4148], ["N", 0.5, 0.0, 0.4148], ["N", 0.6667, 0.3333, 0.4148], ["N", 0.8333, 0.6667, 0.4148], ["N", 0.8333, 0.1667, 0.4148], ["Ga", 0.0, 0.5, 0.3735], ["Ga", 0.1667, 0.8333, 0.3735], ["Ga", 0.0, 0.0, 0.3735], ["Ga", 0.1667, 0.3333, 0.3735], ["Ga", 0.3333, 0.6667, 0.3735], ["Ga", 0.3333, 0.1667, 0.3735], ["Ga", 0.5, 0.5, 0.3735], ["Ga", 0.6667, 0.8333, 0.3735], ["Ga", 0.5, 0.0, 0.3735], ["Ga", 0.6667, 0.3333, 0.3735], ["Ga", 0.8333, 0.6667, 0.3735], ["Ga", 0.8333, 0.1667, 0.3735], ["N", 0.1667, 0.6667, 0.3599], ["N", 0.3333, 1.0, 0.3599], ["N", 0.1667, 0.1667, 0.3599], ["N", 0.3333, 0.5, 0.3599], ["N", 0.5, 0.8333, 0.3599], ["N", 0.5, 0.3333, 0.3599], ["N", 0.6667, 0.6667, 0.3599], ["N", 0.8333, 1.0, 0.3599], ["N", 0.6667, 0.1667, 0.3599], ["N", 0.8333, 0.5, 0.3599], ["N", 0.0, 0.8333, 0.3599], ["N", 1.0, 0.3333, 0.3599], ["H", 0.3333, 1.0, 0.3384], ["H", 0.1667, 0.1667, 0.3384], ["H", 0.3333, 0.5, 0.3384], ["H", 0.5, 0.8333, 0.3384], ["H", 0.6667, 0.6667, 0.3384], ["H", 0.6667, 0.1667, 0.3384], ["H", 0.8333, 0.5, 0.3384], ["H", 0.0, 0.8333, 0.3384], ["H", 1.0, 0.3333, 0.3384], ["Ga", 0.9994, 0.5016, 0.9985], ["Ga", 0.1697, 0.8388, 0.9962], ["Ga", 0.0008, 0.9983, 0.0035], ["Ga", 0.1667, 0.3319, 0.9993], ["Ga", 0.3321, 0.6631, 0.9977], ["Ga", 0.3343, 0.166, 0.0023], ["Ga", 0.498, 0.4977, 0.0013], ["Ga", 0.6667, 0.8319, 0.0048], ["Ga", 0.4997, 0.9943, 0.9981], ["Ga", 0.666, 0.3334, 0.0034], ["Ga", 0.8366, 0.6664, 0.9967], ["Ga", 0.836, 0.1666, 0.0015], ["N", 0.1681, 0.6704, 0.0116], ["N", 0.3366, 0.0001, 0.0131], ["N", 0.1678, 0.1651, 0.014], ["N", 0.3335, 0.499, 0.0137], ["N", 0.4977, 0.8296, 0.0138], ["N", 0.499, 0.3332, 0.0155], ["N", 0.6684, 0.6633, 0.0129], ["N", 0.8347, 0.0008, 0.0159], ["N", 0.6664, 0.164, 0.0127], ["N", 0.8333, 0.501, 0.0135], ["N", 0.0011, 0.8308, 0.0131], ["N", 0.9997, 0.3343, 0.0135], ["Ga", 0.1672, 0.6678, 0.0534], ["Ga", 0.3332, 0.9989, 0.0543], ["Ga", 0.1672, 0.1674, 0.0552], ["Ga", 0.3332, 0.5004, 0.0546], ["Ga", 0.498, 0.8325, 0.0548], ["Ga", 0.4995, 0.3335, 0.056], ["Ga", 0.6677, 0.6651, 0.0547], ["Ga", 0.8339, 0.0009, 0.0563], ["Ga", 0.6661, 0.1652, 0.0547], ["Ga", 0.8347, 0.5014, 0.0545], ["Ga", 0.0005, 0.8316, 0.0543], ["Ga", 0.0003, 0.3343, 0.0545], ["N", 0.0, 0.5, 0.0684], ["N", 0.1667, 0.8333, 0.0684], ["N", 0.0, 0.0, 0.0684], ["N", 0.1667, 0.3333, 0.0684], ["N", 0.3333, 0.6667, 0.0684], ["N", 0.3333, 0.1667, 0.0684], ["N", 0.5, 0.5, 0.0684], ["N", 0.6667, 0.8333, 0.0684], ["N", 0.5, 0.0, 0.0684], ["N", 0.6667, 0.3333, 0.0684], ["N", 0.8333, 0.6667, 0.0684], ["N", 0.8333, 0.1667, 0.0684], ["Ga", 0.0, 0.5, 0.1098], ["Ga", 0.1667, 0.8333, 0.1098], ["Ga", 0.0, 0.0, 0.1098], ["Ga", 0.1667, 0.3333, 0.1098], ["Ga", 0.3333, 0.6667, 0.1098], ["Ga", 0.3333, 0.1667, 0.1098], ["Ga", 0.5, 0.5, 0.1098], ["Ga", 0.6667, 0.8333, 0.1098], ["Ga", 0.5, 0.0, 0.1098], ["Ga", 0.6667, 0.3333, 0.1098], ["Ga", 0.8333, 0.6667, 0.1098], ["Ga", 0.8333, 0.1667, 0.1098], ["N", 0.1667, 0.6667, 0.1233], ["N", 0.3333, 1.0, 0.1233], ["N", 0.1667, 0.1667, 0.1233], ["N", 0.3333, 0.5, 0.1233], ["N", 0.5, 0.8333, 0.1233], ["N", 0.5, 0.3333, 0.1233], ["N", 0.6667, 0.6667, 0.1233], ["N", 0.8333, 1.0, 0.1233], ["N", 0.6667, 0.1667, 0.1233], ["N", 0.8333, 0.5, 0.1233], ["N", 0.0, 0.8333, 0.1233], ["N", 1.0, 0.3333, 0.1233], ["Ga", 0.1667, 0.6667, 0.1647], ["Ga", 0.3333, 1.0, 0.1647], ["Ga", 0.1667, 0.1667, 0.1647], ["Ga", 0.3333, 0.5, 0.1647], ["Ga", 0.5, 0.8333, 0.1647], ["Ga", 0.5, 0.3333, 0.1647], ["Ga", 0.6667, 0.6667, 0.1647], ["Ga", 0.8333, 1.0, 0.1647], ["Ga", 0.6667, 0.1667, 0.1647], ["Ga", 0.8333, 0.5, 0.1647], ["Ga", 0.0, 0.8333, 0.1647], ["Ga", 1.0, 0.3333, 0.1647], ["N", 0.0, 0.5, 0.1782], ["N", 0.1667, 0.8333, 0.1782], ["N", 0.0, 0.0, 0.1782], ["N", 0.1667, 0.3333, 0.1782], ["N", 0.3333, 0.6667, 0.1782], ["N", 0.3333, 0.1667, 0.1782], ["N", 0.5, 0.5, 0.1782], ["N", 0.6667, 0.8333, 0.1782], ["N", 0.5, 0.0, 0.1782], ["N", 0.6667, 0.3333, 0.1782], ["N", 0.8333, 0.6667, 0.1782], ["N", 0.8333, 0.1667, 0.1782], ["Ga", 0.0, 0.5, 0.2196], ["Ga", 0.1667, 0.8333, 0.2196], ["Ga", 0.0, 0.0, 0.2196], ["Ga", 0.1667, 0.3333, 0.2196], ["Ga", 0.3333, 0.6667, 0.2196], ["Ga", 0.3333, 0.1667, 0.2196], ["Ga", 0.5, 0.5, 0.2196], ["Ga", 0.6667, 0.8333, 0.2196], ["Ga", 0.5, 0.0, 0.2196], ["Ga", 0.6667, 0.3333, 0.2196], ["Ga", 0.8333, 0.6667, 0.2196], ["Ga", 0.8333, 0.1667, 0.2196], ["N", 0.1667, 0.6667, 0.2331], ["N", 0.3333, 1.0, 0.2331], ["N", 0.1667, 0.1667, 0.2331], ["N", 0.3333, 0.5, 0.2331], ["N", 0.5, 0.8333, 0.2331], ["N", 0.5, 0.3333, 0.2331], ["N", 0.6667, 0.6667, 0.2331], ["N", 0.8333, 1.0, 0.2331], ["N", 0.6667, 0.1667, 0.2331], ["N", 0.8333, 0.5, 0.2331], ["N", 0.0, 0.8333, 0.2331], ["N", 1.0, 0.3333, 0.2331], ["H", 0.3333, 1.0, 0.2547], ["H", 0.1667, 0.1667, 0.2547], ["H", 0.3333, 0.5, 0.2547], ["H", 0.5, 0.8333, 0.2547], ["H", 0.6667, 0.6667, 0.2547], ["H", 0.6667, 0.1667, 0.2547], ["H", 0.8333, 0.5, 0.2547], ["H", 0.0, 0.8333, 0.2547], ["H", 1.0, 0.3333, 0.2547], ["O", 0.3776, 0.3243, 0.8075], ["P", 0.0221, 0.8326, 0.6424], ["P", 0.1817, 0.7136, 0.8862], ["O", 0.5512, 0.9697, 0.8995], ["P", 0.3958, 0.7027, 0.8007], ["O", 0.7034, 0.6671, 0.6717], ["O", 0.0917, 0.6034, 0.6584], ["O", 0.7225, 0.1106, 0.8431], ["O", 0.836, 0.666, 0.7915], ["O", 0.6436, 0.2511, 0.8136], ["O", 0.7929, 0.1495, 0.6292], ["La", 0.6293, 0.9864, 0.7064], ["O", 0.2696, 0.5624, 0.794], ["O", 0.0728, 0.0006, 0.7895], ["P", 0.9354, 0.3262, 0.7155], ["La", 0.5088, 0.7728, 0.9281], ["La", 0.9049, 0.6004, 0.8451], ["O", 0.1565, 0.8483, 0.6297], ["O", 0.6716, 0.1625, 0.672], ["P", 0.7429, 0.2574, 0.8369], ["O", 0.6346, 0.3363, 0.964], ["O", 0.3724, 0.1991, 0.9626], ["O", 0.3713, 0.1213, 0.7824], ["O", 0.9842, 0.4961, 0.9603], ["O", 0.9024, 0.4284, 0.6988], ["La", 0.79, 0.4713, 0.66], ["O", 0.0587, 0.4308, 0.7349], ["O", 0.3394, 0.6473, 0.9595], ["O", 0.0009, 0.0646, 0.7432], ["O", 0.2667, 0.2337, 0.6768], ["O", 0.6952, 0.8555, 0.9654], ["P", 0.3483, 0.0131, 0.7076], ["O", 0.7008, 0.8258, 0.6328], ["La", 0.4696, 0.2903, 0.8494], ["O", 0.8966, 0.3605, 0.8291], ["O", 0.5194, 0.3267, 0.6722], ["O", 0.4745, 0.7084, 0.8271], ["O", 0.0043, 0.8252, 0.839], ["O", 0.8058, 0.9317, 0.6799], ["O", 0.2582, 0.2459, 0.8666], ["La", 0.1299, 0.4477, 0.9317], ["O", 0.8802, 0.3249, 0.9145], ["P", 0.6944, 0.7985, 0.6647], ["La", 0.4788, 0.9019, 0.8529], ["La", 0.117, 0.6635, 0.7077], ["O", 0.4909, 0.3525, 0.759], ["O", 0.3178, 0.6735, 0.6324], ["O", 0.8195, 0.9588, 0.9221], ["P", 0.1238, 0.1637, 0.8834], ["O", 0.568, 0.6275, 0.8997], ["O", 0.5, 0.4658, 0.9612], ["O", 0.1966, 0.728, 0.8539], ["P", 0.8287, 0.986, 0.9537], ["O", 0.6521, 0.5506, 0.8556], ["O", 0.3893, 0.0469, 0.8457], ["La", 0.0044, 0.8484, 0.9262], ["O", 0.0222, 0.8211, 0.6745], ["O", 0.0843, 0.2615, 0.8991], ["O", 0.5307, 0.0061, 0.6306], ["O", 0.5534, 0.7726, 0.677], ["La", 0.0404, 0.4129, 0.7862], ["O", 0.2114, 0.8532, 0.8994], ["La", 0.4472, 0.5096, 0.6767], ["P", 0.3729, 0.2608, 0.7789], ["O", 0.4717, 0.4947, 0.6323], ["O", 0.7258, 0.8059, 0.8645], ["O", 0.3481, 0.1754, 0.6322], ["O", 0.251, 0.5417, 0.679], ["O", 0.0114, 0.964, 0.6338], ["O", 0.1813, 0.8887, 0.9587], ["O", 0.2148, 0.9965, 0.7194], ["P", 0.3775, 0.2061, 0.6633], ["O", 0.3477, 0.8733, 0.7051], ["O", 0.961, 0.9856, 0.9642], ["O", 0.9942, 0.0807, 0.8638], ["O", 0.0104, 0.185, 0.7894], ["O", 0.8443, 0.4548, 0.7715], ["O", 0.4906, 0.7351, 0.773], ["P", 0.0719, 0.1143, 0.7713], ["O", 0.8515, 0.6694, 0.9582], ["O", 0.1418, 0.4208, 0.6319], ["O", 0.0288, 0.6049, 0.8936], ["O", 0.6353, 0.2637, 0.6288], ["La", 0.876, 0.9238, 0.825], ["O", 0.7098, 0.3152, 0.8638], ["P", 0.628, 0.8828, 0.766], ["O", 0.2863, 0.6733, 0.8982], ["La", 0.388, 0.0294, 0.9279], ["O", 0.1407, 0.0671, 0.9044], ["O", 0.8052, 0.2268, 0.7332], ["O", 0.4867, 0.118, 0.7208], ["La", 0.6234, 0.2338, 0.7623], ["O", 0.1588, 0.3211, 0.9621], ["La", 0.2121, 0.911, 0.8126], ["P", 0.5011, 0.3348, 0.9513], ["O", 0.4934, 0.9711, 0.9599], ["O", 0.6832, 0.8554, 0.7389], ["O", 0.9946, 0.686, 0.7479], ["La", 0.8134, 0.4742, 0.9273], ["O", 0.9751, 0.2381, 0.6974], ["O", 0.515, 0.3166, 0.9199], ["O", 0.2301, 0.2302, 0.7637], ["O", 0.3643, 0.8236, 0.8026], ["La", 0.8221, 0.1381, 0.8919], ["P", 0.9235, 0.6172, 0.776], ["P", 0.1963, 0.557, 0.6499], ["O", 0.7193, 0.9262, 0.7918], ["La", 0.0413, 0.0556, 0.6957], ["O", 0.5796, 0.9882, 0.7586], ["P", 0.6847, 0.6645, 0.8785], ["P", 0.6592, 0.1437, 0.6404], ["O", 0.8925, 0.6986, 0.6299], ["O", 0.0438, 0.64, 0.7977], ["O", 0.3568, 0.0625, 0.6752], ["O", 0.8167, 0.6725, 0.8935], ["O", 0.8295, 0.12, 0.962], ["O", 0.8917, 0.4406, 0.6256]]}, "definitions": "The barrier for holes is the channel's valence edge less the insulator's, and that for electrons is the insulator's conduction edge less the channel's. By our own rule, the glass's valence edge passes over one filled level for every 20 anions, which in oxides usually puts it 0.2 to 0.7 eV under the highest, and with nitrogen can put it further. Its conduction edge passes over up to as many empty levels that are spread over fewer than ten atoms.", "run_times": ["r²SCAN and HSE06 on the channel's crystal (4 atoms): 11 s on 16 vCPUs (Intel Xeon).", "melt, quench and vibrations of the glass with PET-MAD, 6 runs (102 atoms): 2,076 to 2,611 s each on 4 vCPUs (AMD EPYC).", "r²SCAN relaxation of the glass in the DFT code, 6 runs (102 atoms): 250 to 768 s each on 16 vCPUs (AMD EPYC, Intel Xeon).", "levels of the glass in the DFT code, once with HSE06 and twice with dielectric-dependent PBE0, 6 runs (102 atoms): 249 to 305 s each on 16 vCPUs (AMD EPYC).", "melt and quench of the insulator on the channel with PET-MAD, 10 runs (285 atoms): 824 to 2,531 s each on 16 vCPUs (AMD EPYC, Intel Xeon).", "r²SCAN relaxation of the stack in the DFT code, 10 runs (375 atoms): 431 to 1,050 s each on 16 vCPUs (AMD EPYC, Intel Xeon)."]}